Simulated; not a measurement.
{"formula": "AgIn2AsS2", "space_group": "I-4m2", "property": "dielectric response", "method": {"name": "r²SCAN perturbation theory for the field, and r²SCAN+rVV10 finite displacements for the vibrations, at 0 K", "program": "dft", "known_error": "In our tests against measurements, in r²SCAN, electronic permittivities were typically 5% off (81 crystals)."}, "notes": ["The remaining notes are on the crystal's structure and ground state.", "r²SCAN+rVV10 puts Cu's and Ag's filled d levels too high, so such a compound's gap is typically 0.6 to 1.1 eV too narrow, and can close."], "caution": "Some of these results are doubtful; see the notes after them.", "structure": {"cell": {"a": 4.153, "c": 17.762}, "sites": [["Ag", "2a", 0, 0, 0], ["In", "4e", 0, 0, 0.3378], ["As", "2c", 0, 0.5, 0.25], ["S", "4f", 0, 0.5, 0.5826]], "relaxed_in": "r²SCAN+rVV10", "starting_structure": "a calculated one, made by putting other elements into a structure from the Materials Project or the Crystallography Open Database and relaxing it with the learned potential PET-OMat"}, "values": {"static_permittivity": null, "electronic_permittivity": null, "ionic_permittivity": null, "refractive_index": null, "principal_refractive_indices": null, "birefringence": null, "reflectance_below_the_gap": null, "electronic_polarisability_Å3_per_formula_unit": null, "static_permittivity_tensor": null, "electronic_permittivity_tensor": null, "born_charges_e": null, "infrared_active_frequencies_cm-1": null, "permittivity_that_each_adds": null, "other_optical_frequencies_cm-1": null, "highest_polar_longitudinal_frequency_cm-1": null}, "ground_state": {"method": "r²SCAN+rVV10", "program": "dft", "energy_above_hull_meV_per_atom": 54, "magnetic_order": "none"}, "notes_on_the_results": {"notes": ["The numbers that follow are only as calculated, and are too unsure to count as results. In r²SCAN+rVV10 the least direct gap is only 0.24 eV, under our limit of 0.3 eV, below which the response to a field may not be converged.", "Electronic permittivity ε∞, with the ions held: 9.56 in the plane of a and b and 8.46 along c, with a mean of 9.19. Well below the gap and above the vibrations, the mean gives a refractive index of 3.032, and the birefringence is 0.183, with the lower index for a field along c. The least direct gap is only 0.24 eV in r²SCAN, whose gaps are usually too narrow, so the electronic permittivity and the figures that follow from it may be too large. In our tests r²SCAN's ε∞ was 7% above measurement in GaAs, but 29% in Cu₂O, whose band edge has d states.", "Born charges in e, as means over directions: Ag +1.31, In +2.67 (principal values +2.25, +2.84 and +2.91), As −2.05, S −2.30 (principal values −3.21, −2.02 and −1.65).", "Static permittivity, with the ions free and the cell held: 13.8 in the plane of a and b and 10.9 along c, with a mean of 12.8. Of the 3.60 that the ions add to the mean permittivity, 1.20 comes from the vibration at 202 cm⁻¹ (kinetic energy 83% S and 13% Ag), 0.69 from that at 279 cm⁻¹ (82% S and 16% In) and 0.60 from that at 258 cm⁻¹ (78% S and 20% In). The lowest vibration that adds 0.1 or more is at 49 cm⁻¹ (79% In and 12% As), and adds 0.30. The polar vibrations' mean frequency, weighted by what each adds and taken over inverse squares, is 134 cm⁻¹.", "Optical vibrations at Γ, without the longitudinal shift, in cm⁻¹: 33* (×2), 49* (×2), 96*, 137, 202* (×2), 226* (×2), 229*, 258*, 279* (×2), 300. Those marked * are infrared-active. The lowest optical vibration's kinetic energy is 64% Ag and 20% In, and the highest one's 83% S and 17% In. With the field that a long polar wave brings, the polar vibrations reach 299 cm⁻¹ at most, so the highest frequency is still the 300 of one that isn't polar."]}, "run_times": {"this_property": ["r²SCAN+rVV10 finite-difference Γ-point phonons with their ground state (6 atoms, 243 k-points): 47 s on 16 vCPUs (AMD EPYC).", "r²SCAN DFPT permittivity and Born charges with their ground state (6 atoms, 243 k-points, 1,125-point k-mesh for the density and further k-points of its own for the field's response): 31 s on 16 vCPUs (AMD EPYC).", "Together these used 21 vCPU-minutes."]}}